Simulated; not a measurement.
{"formula": "CrRh7", "space_group": "Fm-3m", "property": "orbital make-up of the electronic states", "method": {"name": "r²SCAN, with Löwdin's projections of the states", "program": "our DFT code", "known_error": "In our tests on 61 crystals, our DFT code and VASP agreed within 0.05 eV on a centre and 1 point on a share nine times in ten, but another choice of orbitals often changes a share by 10 to 60% of itself, and typically moves a centre by 0.1 eV, or by 0.3 for an early metal's d and 0.7 for a metal's p."}, "notes": ["Our DFT code projects the states on free atoms' orbitals, made orthogonal by Löwdin's method, and our own script averages over energy, so counts and shares are approximate.", "A shell's centre is the mean energy of the middle 80% of its filled states, over all its element's atoms, and its marks are the means around their 10% and 90% points. Its count includes its share of the bonds, so a formally empty shell has one too.", "Energies are from the Fermi level, and states are counted down to −12 eV, or −17 for Cr 3d. A shell may have gaps between its marks, so its centre is a mean and needn't be a level. Weight in a distant band can pull a mark far out, and the centre too.", "Densities of states are of both spins, and are converged to about 5%, except beside narrow peaks and in dips. Those at the Fermi level are averaged over about 0.1 eV, so beside a steep edge they take in its tail.", "The rest of the states lies in shells that aren't named, such as most elements' outer s, or in no orbital, as between the atoms. Most metals' empty p shells aren't projected on, so their neighbours' counts and shares take in part of that weight.", "The remaining notes are on the crystal's structure and ground state.", "r²SCAN can give a metal moments that are too large, or that the real one lacks, and can choose the wrong order."], "values": {"filled_shells": {"Cr 3d": {"electrons_per_atom": 4.8, "centre_eV": -2.4, "lower_mark_eV": -5.0, "upper_mark_eV": -0.6}, "Rh 4d": {"electrons_per_atom": 8.2, "centre_eV": -3.11, "lower_mark_eV": -5.4, "upper_mark_eV": -0.8}}, "states_at_the_fermi_level_per_eV_per_atom": 1.01, "mean_states_per_eV_per_atom_in_ranges_from_the_fermi_level": {"−1.5 to 0 eV": 1.21, "−0.3 to 0 eV": 1.02, "0 to 0.3 eV": 1.12, "0 to 1.5 eV": 0.97}, "shares_at_the_fermi_level_percent": {"Rh 4d": 84, "Cr 3d": 10, "the rest": 6}, "states_at_the_fermi_level_per_eV_per_atom_of_its_element": {"Cr 3d": 0.8, "Rh 4d": 0.97}}, "structure": {"cell": {"a": 7.591}, "sites": [["Cr", "4a", 0, 0, 0], ["Rh", "4b", 0.5, 0.5, 0.5], ["Rh", "24d", 0, 0.25, 0.25]], "relaxed_in": "r²SCAN", "starting_structure": "a calculated one from the Alexandria database"}, "ground_state": {"method": "r²SCAN", "program": "our DFT code", "energy_above_hull_meV_per_atom": 0, "magnetic_order": "ferromagnetic"}, "notes_on_the_results": {"notes": ["Within 1.5 eV of the Fermi level the density of states, per eV and atom and averaged over about 0.1 eV, is highest (1.65) at +0.60 eV. Within 1.5 eV of the Fermi level it is lowest (0.27) at +1.40 eV."]}, "run_times": {"this_property": ["Our DFT code, r²SCAN single point with density of states, 2 runs (8 atoms, 15×15×15 k-mesh for the density of states, spin-polarised): 18 s (8×8×8 k-mesh) and 23 s (12×12×12 k-mesh) on 16 vCPUs (AMD EPYC)."]}}